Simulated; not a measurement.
{"formula": "MoCl3", "space_group": "P-31c", "property": "altermagnetism and spin splitting", "method": {"name": "r²SCAN+U+rVV10 (U = 2.7 eV on Mo)", "program": "dft", "known_error": "Its classing of a given order agreed with a second analysis for all 137 antiferromagnets in our tests, so it is as sure as the calculated order and structure."}, "notes": ["The remaining notes are on the crystal's structure and ground state.", "r²SCAN+U+rVV10 can choose the wrong magnetic order, or give one to a crystal that really has none."], "caution": "The crystal's structure or ground state is in some doubt; see the notes after the results.", "structure": {"cell": {"a": 6.193, "c": 11.684}, "sites": [["Mo", "2a", 0, 0, 0.25], ["Mo", "2c", "1/3", "2/3", 0.25], ["Cl", "12i", 0.0106, 0.3335, 0.1293]], "relaxed_in": "r²SCAN+U+rVV10 (U = 2.7 eV on Mo)", "starting_structure": "a measured one from the Crystallography Open Database"}, "values": {"is_altermagnet": false, "largest_spin_moment_within_a_sphere_μB": 2.13}, "ground_state": {"method": "r²SCAN+U+rVV10", "program": "dft", "energy_above_hull_meV_per_atom": 0, "magnetic_order": "antiferromagnetic"}, "notes_on_the_results": {"notes": ["In the calculated order, spins are opposed in all of the Mo1–Mo2 pairs at 3.58 Å. An element's sites are numbered as they come in the structure. The real crystal's pattern can be another.", "It isn't an altermagnet, since an inversion takes one spin's atoms to the other's, which makes the two spins' bands the same at every k-point. None of the orders that were searched is one.", "The remaining notes are on the crystal's structure and ground state.", "Its volume ends 9% larger than in the measured structure from which it began, which is beyond the usual error.", "The crystal's relaxation began in space group C2/c with 16 atoms in the primitive cell, and ended within 0.03 Å of the higher symmetry of space group P-31c.", "The gap in r²SCAN+U+rVV10 may be too narrow, but a U on Mo or W can also open a gap in a crystal that is really a metal."]}}